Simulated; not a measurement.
{"series": "Cr on C's site in different crystals", "what_changes": "the host, in order of its band gap", "about": "These values are gathered from the members' own records, and the series may have further members that aren't given here. A pair of members is compared in the methods that have both. The methods disagree on it if two put it in opposite orders, each by more than any stated margin, and it's otherwise too close to tell if one is within that margin. Signs are counted likewise. A percentage is null where the mean size is within the margin. Agreement between methods doesn't show that they're right.", "quantities": [{"quantity": "the donor level, at which it stops being positive, in eV below the conduction-band bottom", "methods_and_checks": ["Each member is one guest atom in a supercell at one k-point, corrected for the cell's size, and usually by a larger cell in r²SCAN, which in narrow gaps has four. With VASP its structures were searched for in PBEsol and relaxed in r²SCAN, with rVV10 where that is named. The hybrids HSE06 and DD-RSH-CAM, in our DFT code, start mainly from those and from each other's, and r²SCAN's levels are set against HSE06's band edges, so the three aren't independent. Spin–orbit coupling is left out. Where an element has several sites, members may be on different ones. A value that isn't settled is left out, and the members' own records have further doubts. On 104 measured levels r²SCAN was 14% of the gap off on average, which passed our mark. It missed on 3d metals on a site and in Ge. On 105 measured levels HSE06 was 13% of the gap off on average, which passed our mark. It missed on 3d metals on a site, on interstitials and in Ge. On 98 measured levels DD-RSH-CAM was 16% of the gap off on average, which passed our mark. It missed on 3d metals on a site, on interstitials, in Ge, on single acceptors, on interstitial hydrogen and on 3d metals. The tests of the method as it's run here weren't blind: the calculation, and our rules for which values count, were refined after results on those cases had been seen, though nothing was fitted to them. In earlier blind tests against measurement, all three passed our mark on hydrogen and missed it on single donors, and r²SCAN passed it on 3d metals and missed it on single acceptors. A level in the gap is never negative, so the tally of signs says nothing here."], "members": [{"member": "SiC (F-43m)", "note": "It isn't settled in DD-RSH-CAM.", "r²SCAN": 0.09, "HSE06": 0.04}, {"member": "SiC (P6_3mc)", "r²SCAN": 1.0, "HSE06": 0.96, "DD-RSH-CAM": 0.77}, {"member": "Si2CN4 (Aea2)", "r²SCAN": 3.76, "HSE06": 4.13, "DD-RSH-CAM": 4.88}], "agreement": {"margin": 0.05, "all methods": {"on_each_member's_sign": {"agree": 2, "disagree": 0, "too_close_to_tell": 1}, "on_each_pair's_order": {"agree": 3, "disagree": 0}}, "HSE06 against r²SCAN": {"on_each_member's_sign": {"agree": 2, "disagree": 0, "too_close_to_tell": 1}, "on_each_pair's_order": {"agree": 3, "disagree": 0}, "mean_difference": 0.0933, "mean_absolute_difference_as_percent_of_the_mean_size": 9.5, "mean_absolute_difference_in_changes_between_members_as_percent_of_their_mean_size": 11.4}, "DD-RSH-CAM against r²SCAN": {"on_each_member's_sign": {"agree": 2, "disagree": 0}, "on_each_pair's_order": {"agree": 1, "disagree": 0}, "mean_difference": 0.445, "mean_absolute_difference_as_percent_of_the_mean_size": 28.4, "mean_absolute_difference_in_changes_between_members_as_percent_of_their_mean_size": 48.9}}}, {"quantity": "the acceptor level, at which it turns negative, in eV above the valence-band top", "methods_and_checks": ["Each member is one guest atom in a supercell at one k-point, corrected for the cell's size, and usually by a larger cell in r²SCAN, which in narrow gaps has four. With VASP its structures were searched for in PBEsol and relaxed in r²SCAN, with rVV10 where that is named. The hybrids HSE06 and DD-RSH-CAM, in our DFT code, start mainly from those and from each other's, and r²SCAN's levels are set against HSE06's band edges, so the three aren't independent. Spin–orbit coupling is left out. Where an element has several sites, members may be on different ones. A value that isn't settled is left out, and the members' own records have further doubts. On 104 measured levels r²SCAN was 14% of the gap off on average, which passed our mark. It missed on 3d metals on a site and in Ge. On 105 measured levels HSE06 was 13% of the gap off on average, which passed our mark. It missed on 3d metals on a site, on interstitials and in Ge. On 98 measured levels DD-RSH-CAM was 16% of the gap off on average, which passed our mark. It missed on 3d metals on a site, on interstitials, in Ge, on single acceptors, on interstitial hydrogen and on 3d metals. The tests of the method as it's run here weren't blind: the calculation, and our rules for which values count, were refined after results on those cases had been seen, though nothing was fitted to them. In earlier blind tests against measurement, all three passed our mark on hydrogen and missed it on single donors, and r²SCAN passed it on 3d metals and missed it on single acceptors. A level in the gap is never negative, so the tally of signs says nothing here."], "members": [{"member": "SiC (F-43m)", "note": "None was found in r²SCAN and HSE06. None is counted, though there may be one, in DD-RSH-CAM."}, {"member": "SiC (P6_3mc)", "r²SCAN": 2.89, "HSE06": 2.89, "DD-RSH-CAM": 3.32}, {"member": "Si2CN4 (Aea2)", "r²SCAN": 3.67, "HSE06": 3.58, "DD-RSH-CAM": 3.94}], "agreement": {"margin": 0.05, "all methods": {"on_each_member's_sign": {"agree": 2, "disagree": 0}, "on_each_pair's_order": {"agree": 1, "disagree": 0}}, "HSE06 against r²SCAN": {"on_each_member's_sign": {"agree": 2, "disagree": 0}, "on_each_pair's_order": {"agree": 1, "disagree": 0}, "mean_difference": -0.045, "mean_absolute_difference_as_percent_of_the_mean_size": 1.4, "mean_absolute_difference_in_changes_between_members_as_percent_of_their_mean_size": 11.5}, "DD-RSH-CAM against r²SCAN": {"on_each_member's_sign": {"agree": 2, "disagree": 0}, "on_each_pair's_order": {"agree": 1, "disagree": 0}, "mean_difference": 0.35, "mean_absolute_difference_as_percent_of_the_mean_size": 10.7, "mean_absolute_difference_in_changes_between_members_as_percent_of_their_mean_size": 20.5}}}, {"quantity": "formation energy from the elements at 0 K, with the Fermi level in mid-gap, in eV", "methods_and_checks": ["The guest comes from its element at 0 K, and any atom that it replaces returns to its own, so no compound limits their chemical potentials. The Fermi level is in the middle of HSE06's gap, and each method has its own lowest charge there. The elements have r²SCAN's structures and magnetic orders in each method, but for weak moments and moves worth under 0.05 eV, and any change that r²SCAN found in a larger supercell is added in each. Unless it's noted otherwise, the r²SCAN and rev-vdW-DF2 values are VASP's, shifted by our DFT code's difference from it on single points in r²SCAN. The HSE06 value comes from the same code and supercells as its levels, with no dispersion forces. The rev-vdW-DF2 value comes from single points in VASP on r²SCAN's structures and spins, at each charge within 0.5 eV of the lowest in r²SCAN. HSE06's and rev-vdW-DF2's formation energies haven't been checked against measurements."], "members": [{"member": "SiC (F-43m)", "note": "HSE06's value rests on elemental Cr, and a hybrid is poorly suited to a magnetic metal.", "r²SCAN": 5.73, "HSE06": 5.79, "rev-vdW-DF2": 5.51}, {"member": "SiC (P6_3mc)", "note": "HSE06's value rests on elemental Cr, and a hybrid is poorly suited to a magnetic metal.", "r²SCAN": 6.32, "HSE06": 6.37, "rev-vdW-DF2": 6.13}, {"member": "Si2CN4 (Aea2)", "note": "HSE06's value rests on elemental Cr, and a hybrid is poorly suited to a magnetic metal.", "r²SCAN": 2.35, "HSE06": 2.6, "rev-vdW-DF2": 2.27}], "agreement": {"margin": 0.1, "all methods": {"on_each_member's_sign": {"agree": 3, "disagree": 0}, "on_each_pair's_order": {"agree": 3, "disagree": 0}}, "HSE06 against r²SCAN": {"on_each_member's_sign": {"agree": 3, "disagree": 0}, "on_each_pair's_order": {"agree": 3, "disagree": 0}, "mean_difference": 0.12, "mean_absolute_difference_as_percent_of_the_mean_size": 2.5, "mean_absolute_difference_in_changes_between_members_as_percent_of_their_mean_size": 5.0}, "rev-vdW-DF2 against r²SCAN": {"on_each_member's_sign": {"agree": 3, "disagree": 0}, "on_each_pair's_order": {"agree": 3, "disagree": 0}, "mean_difference": -0.163, "mean_absolute_difference_as_percent_of_the_mean_size": 3.4, "mean_absolute_difference_in_changes_between_members_as_percent_of_their_mean_size": 3.5}}}]}